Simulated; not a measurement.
{"formula": "Ba2PuO5", "space_group": "C2/c", "property": "magnetic ground state among collinear orders", "method": {"name": "r²SCAN", "program": "dft", "known_error": "On compounds of Ce, Yb and the actinides in our tests, it told rightly whether a magnet has a net moment or is an antiferromagnet in 29 of 41, and gave moments to 30 of 43 that have no magnetic order."}, "notes": ["The moments are spins alone, and a site's is that within a sphere whose radius is about 0.4 of its atom's shortest bond.", "A label such as O1 counts that element's sites, in the structure's order.", "The values with spin–orbit coupling rest on a further run, with no atom moved and the spins started along c. All the others leave it out. A small change in an actinide's spin doesn't show that the coupling matters little.", "A partly filled 5f shell has several states in r²SCAN, and a calculation can end in one that is up to 0.1 eV per atom above the lowest, with another gap and another ranking of the magnetic orders.", "The moments on plutonium are the spins alone, without the orbital moment, which opposes the spin and is usually as large or larger. The real moments on plutonium, and their order, may be quite different, or they may vanish.", "r²SCAN puts the filled 5f levels of plutonium too high and the empty ones too low, so the real gap may be much wider than r²SCAN's, as it was by 1.5 to 2 eV in our tests of three dioxides.", "With spin–orbit coupling a gap in r²SCAN is usually too narrow, so it needn't be nearer the real one than the gap without."], "caution": "Some of these results are doubtful; see the notes after them.", "values": {"magnetic_order": "antiferromagnetic", "kind_of_order_is_decided_in_this_method": false, "net_moment_μB_per_formula_unit": 0.0, "site_moments_μB": {"Pu": [1.97, -1.97], "O1": [0.05, -0.05], "O2": [0.1, -0.1], "O3": [0.07, -0.07]}, "with_spin_orbit": {"sizes_of_spin_moments_μB": {"Pu": 1.78}}, "without_it_on_the_same_k_points": {"sizes_of_spin_moments_μB": {"Pu": 1.97}}, "list_of_orders": [{"order": "the ground state's order (spins opposed in none of the Pu–Pu pairs at 4.22 Å, all at 5.95 Å and half at 6.76 Å)", "energy_meV_per_magnetic_atom": -0.3}, {"order": "spins opposed in none of the Pu–Pu pairs at 4.22 Å, none at 5.95 Å and all at 6.76 Å", "energy_meV_per_magnetic_atom": -0.1}, {"order": "parallel spins", "energy_meV_per_magnetic_atom": 0}, {"order": "spins opposed in half of the Pu–Pu pairs at 4.22 Å, all at 5.95 Å and half at 6.76 Å", "energy_meV_per_magnetic_atom": 5.2}, {"order": "spins opposed in all of the Pu–Pu pairs at 4.22 Å, none at 5.95 Å and all at 6.76 Å", "energy_meV_per_magnetic_atom": 9.8}]}, "structure": {"cell": {"a": 12.137, "b": 5.948, "c": 8.446, "beta": 109.61}, "sites": [["Ba", "8f", 0.1657, 0.4623, 0.3308], ["Pu", "4a", 0, 0, 0], ["O", "4e", 0, 0.1168, 0.25], ["O", "8f", 0.128, 0.2153, 0.032], ["O", "8f", 0.1294, 0.2367, 0.5933]], "relaxed_in": "r²SCAN", "starting_structure": "a calculated one from the Alexandria database"}, "ground_state": {"method": "r²SCAN", "program": "dft", "energy_above_hull_meV_per_atom": 0}, "notes_on_the_results": {"notes": ["By their coarse meshes of k-points, the list's energies can be several meV off.", "The magnetic order is undecided, since the lowest states are too close to rank with confidence. One of them has a net moment of 2.0 μB per formula unit, and the values are for another. Spins are parallel out to 4.22 Å, and opposed in all of the Pu–Pu pairs at 5.95 Å and in half at 6.76 Å. The spins form alternating (110) layers, 5.3 Å apart. The pairs that O bridges at over 140° are Pu–O–Pu at 4.22 Å (144°), all parallel.", "This is the lowest state found from ten collinear starts. The list's distances and energies, per Pu, are from rougher runs with fewer k-points, on the structure relaxed from parallel spins. With the full k-points, and relaxed only where that promised a gain, this state lies 0.4 meV per Pu below parallel spins. Relaxing this order promised next to no gain, so its structure is the one to which the parallel start relaxed. The gap depends on the order: in r²SCAN and on the same k-points, another state, with a net moment of 2.0 μB per formula unit, has a gap that is 0.10 eV narrower. The list leaves out further states, from +5.3 up.", "The ground state's band edges weren't searched for again with spin–orbit coupling, so its gap with that may be too wide."]}}